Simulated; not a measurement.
{"formula": "RbCr5Se8", "space_group": "C2/m", "property": "relaxed structure and formation energy", "method": {"name": "r²SCAN", "program": "dft", "known_error": "On compounds other than oxides and halides in our tests, it missed measured formation enthalpies by 0.06 eV per atom and volumes by 1.6% on average. Its competing phases and elements may have used any of our builds. Put on one zero, their energies agreed within 0.13 meV per atom in nine of ten, but about one magnetic run in fifty ended in another state."}, "notes": ["A learned potential took the relaxation's first steps, and DFT finished it. No distortion of lower symmetry was looked for, except any that an order of spins or orbitals brings, so the crystal may be unstable against one.", "The hull is built from a list of measured and predicted phases of these elements, in the same method. Most of those were relaxed by a learned potential and then loosely by DFT, which in a few left the potential's cell as it was.", "In our tests the cohesive energies of 22 transition metals missed by 0.4 eV per atom on average, and a compound carries its elements' errors in proportion.", "A label such as Cr1 counts that element's sites, in the structure's order.", "The formation energy is relative to bcc Rb, antiferromagnetic bcc Cr and trigonal Se.", "Our list of phases has no other structure of this formula, so none was compared.", "r²SCAN can choose the wrong magnetic order, or give one to a crystal that really has none."], "caution": "Some of these results are doubtful; see the notes after them.", "structure": {"cell": {"a": 18.975, "b": 3.683, "c": 9.157, "beta": 105.06}, "sites": [["Rb", "2a", 0, 0, 0], ["Cr", "2d", 0, 0.5, 0.5], ["Cr", "4i", 0.1586, 0, 0.4777], ["Cr", "4i", 0.2046, 0, 0.8343], ["Se", "4i", 0.0758, 0, 0.6517], ["Se", "4i", 0.2614, 0, 0.3431], ["Se", "4i", 0.3291, 0, 0.0115], ["Se", "4i", 0.4143, 0, 0.6719]], "relaxed_in": "r²SCAN", "before_relaxation": {"source": "a calculated one from the Materials Project", "space_group": "C2/m", "cell": {"a": 18.97, "b": 3.684, "c": 9.148, "beta": 104.96}, "sites": [["Rb", "2a", 0, 0, 0], ["Cr", "2d", 0, 0.5, 0.5], ["Cr", "4i", 0.1587, 0, 0.4778], ["Cr", "4i", 0.2044, 0, 0.8346], ["Se", "4i", 0.0755, 0, 0.6521], ["Se", "4i", 0.2616, 0, 0.3433], ["Se", "4i", 0.3292, 0, 0.0108], ["Se", "4i", 0.414, 0, 0.6716]]}}, "values": {"formation_energy_eV_per_atom": -0.959, "energy_above_hull_meV_per_atom": 0, "cohesive_energy_eV_per_atom": 3.7, "band_gap_eV": 0.49, "gap_is_direct": false, "least_direct_gap_eV": 0.85, "density_g_per_cm3": 5.25, "volume_Å3_per_atom": 22.07, "magnetic_order": "ferromagnetic", "kind_of_order_is_decided_in_this_method": true, "net_moment_μB_per_formula_unit": 15.0, "dimensions_of_bonding": 3, "is_polar": false, "nearest_neighbours_Å": {"Cr–Se": 2.49, "Rb–Se": 3.54}, "neighbours": {"Rb": "10 Se (4 at 3.54, 4 at 3.76 and 2 at 3.82 Å) and 2 Rb at 3.68 Å", "Cr1": "6 Se (4 at 2.52 and 2 at 2.54 Å) [CrSe₆ octahedron, angles 86 to 94°]", "Cr2 and Cr3": "6 Se at 2.49 to 2.66 Å [CrSe₆ octahedron, angles 85 to 97°]", "Se1": "4 Cr (1 at 2.51, 2 at 2.52 and 1 at 2.58 Å) and 1 Rb at 3.82 Å", "Se2": "5 Cr (1 at 2.56, 2 at 2.64 and 2 at 2.66 Å)", "Se3 and Se4": "3 Cr at 2.49 to 2.54 Å and 2 Rb at 3.54 to 3.76 Å"}, "shortest_distances_of_other_pairs_Å": {"Cr–Cr": 3.15}, "lowest_mixture_of_other_formulas": [{"formula": "Rb3Cr20Se32", "space_group": "P-1", "share_of_atoms": 0.561, "formation_energy_eV_per_atom": -0.928, "structure_is_from": "the Materials Project"}, {"formula": "RbCr3Se5", "space_group": "C2/m", "share_of_atoms": 0.367, "formation_energy_eV_per_atom": -0.998, "structure_is_by_analogy": true}, {"formula": "Cr3Se4", "space_group": "C2/m", "share_of_atoms": 0.071, "formation_energy_eV_per_atom": -0.826, "structure_is_from": "the Materials Project"}], "energy_above_that_mixture_meV_per_atom": -12}, "notes_on_the_results": {"notes": ["Through its 6 Se, Cr1 shares edges with 6 Cr, and corners with 4 Cr (Cr–Se–Cr 132°). Through its 6 Se, Cr2 shares a face with 1 Cr, edges with 6 Cr, and corners with 4 Cr (Cr–Se–Cr 129 to 132°). Through its 6 Se, Cr3 shares a face with 1 Cr, edges with 4 Cr, and corners with 6 Cr (Cr–Se–Cr 129 to 132°). That count leaves out Rb.", "The relaxed crystal is itself among the listed phases, one from the Materials Project, and the Materials Project or the COD lists a sample in its space group.", "The gap depends on the magnetic order: on the k-points of the final runs in r²SCAN, an order with opposed spins at +2.3 meV per Cr has a gap about 0.4 eV wider than the given order's.", "The band gap is indirect, from a point near k = (0.52, 0, 0.26) to a point near k = (0.09, 0.38, 0.45). Both edges of the gap belong to the majority spin. The least direct gap within one spin lies at a point near k = (0.15, 0.14, 0). Here k is in the reciprocal axes of the conventional cell.", "Without a U, the gap in r²SCAN of a compound with moments on an open d shell can be several times too narrow."]}, "run_times": {"relaxation_and_ground_state": ["r²SCAN single point, 2 runs (14 atoms): 20 s (36 k-points, spin-polarised) and 32 s (80 k-points, light settings) on 4 vCPUs (AMD EPYC).", "r²SCAN single point, 36 runs (spin-polarised): from 10 s (14 atoms, 80 k-points, light settings) to 70 s (56 atoms, 48 k-points, light settings) on 16 vCPUs, summing to 10 min.", "r²SCAN relaxation, 3 runs (spin-polarised): from 21 s (14 atoms, 80 k-points, 5 steps) to 31 s (28 atoms, 45 k-points, 5 steps) on 16 vCPUs (AMD EPYC), summing to 74 s.", "r²SCAN single point with band energies, 3 runs (14 atoms, 150 k-points, spin-polarised): from 18 s (bands at 30 k-points) to 43 s (bands at 148 k-points) on 16 vCPUs (AMD EPYC), summing to 92 s.", "Together these used 3.5 vCPU-hours."]}}